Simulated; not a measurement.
{"formula": "Sc2Sb", "space_group": "P4/nmm", "property": "magnetic ordering temperature, exchange couplings and magnons", "method": {"name": "r²SCAN linear response, with a classical Monte Carlo", "program": "The DFT code and UppASD 6.0.2"}, "notes": ["The spins are turned slightly, with all the electrons free to relax, and the energy is mapped on E = −Σ J e·e over pairs of unit vectors, so a positive J favours parallel spins.", "The Curie–Weiss temperature is much rougher than an ordering temperature, and can have the wrong sign where couplings compete.", "A coupling's neighbours are the number of such pairs that an atom of its first site has, on average.", "An element's sites are numbered as they come in the structure.", "The values leave out spin–orbit coupling.", "The remaining notes are on the crystal's structure and ground state.", "r²SCAN can give a metal moments that are too large, or that the real one lacks, and can choose the wrong order."], "caution": "Some of these results are doubtful; see the notes after them.", "values": {"curie_temperature_K": 112, "mean_field_temperature_K": 200, "curie_weiss_temperature_K": 200, "model_keeps_the_order": true, "magnon_bandwidth_meV": 669, "spin_wave_stiffness_meV_Å2": 492, "exchange_stiffness_pJ_per_m": 1.2, "mean_spins_with_what_they_induce_μB": {"Sc1": 0.42}, "chief_couplings": [{"pair": "Sc1–Sc1", "distance_Å": 2.98, "neighbours": 4, "J_meV": 15.7}, {"pair": "Sc1–Sc1", "distance_Å": 4.22, "neighbours": 4, "J_meV": -4.7}, {"pair": "Sc1–Sc1", "distance_Å": 5.97, "neighbours": 4, "J_meV": 0.6}, {"pair": "Sc1–Sc1", "distance_Å": 6.67, "neighbours": 8, "J_meV": 0.25}, {"pair": "Sc1–Sc1", "distance_Å": 9.85, "neighbours": 8, "J_meV": 0.3}]}, "structure": {"origin_choice": 2, "cell": {"a": 4.219, "c": 7.834}, "sites": [["Sc", "2a", 0.75, 0.25, 0], ["Sc", "2c", 0.25, 0.25, 0.3447], ["Sb", "2c", 0.25, 0.25, 0.72]], "relaxed_in": "r²SCAN", "starting_structure": "a measured one from the Crystallography Open Database"}, "ground_state": {"method": "r²SCAN", "program": "dft", "energy_above_hull_meV_per_atom": 0, "magnetic_order": "ferromagnetic", "kind_of_order_is_decided_in_this_method": false}, "notes_on_the_results": {"notes": ["In this calculation it is a metal.", "All of one atom's couplings add up to: Sc1 +51.6 meV. The model fades them out between 12 and 24 Å, and each sum is of the faded ones, though the chief couplings are given whole.", "In the model this order is stable against every small turn, so no spiral, canting or other order lies lower.", "Moments this small change their size as they turn, which the model leaves out, so the temperatures may be wrong by a factor of two or more. Couplings that oppose this order cancel 31% of those that favour it. The Monte Carlo's figure is sensitive to errors in that share.", "The magnons are from linear spin-wave theory without anisotropy. Their stiffness is the geometric mean of three principal values that run from 230 to 720 meV Å². The higher magnons would be broadened by the electrons' spin flips. The model holds these small moments at a fixed size, so its magnons may be far off.", "The response is on a k-mesh of 864 points, with a smearing of 0.1 eV.", "A metal's distant couplings converge slowly. In our test on 142 metals of up to 16 atoms, by the force theorem, a k-mesh 1.5 times as fine, with the couplings faded out by 36 Å, changed the mean-field temperature by a median 1%. It changed those stiffnesses and magnon speeds that we would give as values by a median 3%, and one in ten by over 14%, and it reversed the order's stability against small turns in 9 of the metals.", "The remaining notes are on the crystal's structure and ground state.", "The magnetic order is undecided, since the lowest states are too close to rank with confidence."]}, "run_times": {"this_property": ["r²SCAN single point (6 atoms, 100 k-points, spin-polarised, light settings): 10 s on 4 vCPUs (Intel Xeon).", "r²SCAN single point with exchange couplings (6 atoms, 864 k-points, spin-polarised): 3.9 min on 8 vCPUs (Intel Xeon).", "UppASD, classical Heisenberg Monte Carlo temperature scan with the model's ground state and spin waves (2 spins and 810 couplings per cell, supercells of some thousands of spins): 6.2 min on 2 vCPUs (AMD EPYC).", "Together these used 45 vCPU-minutes."]}}